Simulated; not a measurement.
{"formula": "Ba3In2Ge4", "space_group": "C2/m", "property": "relaxed structure and formation energy", "method": {"name": "r²SCAN", "program": "dft", "known_error": "On alloys and other crystals with few anions or none in our tests, it missed measured formation enthalpies by 0.05 eV per atom and volumes by 1.5% on average. Its competing phases and elements may have used any of our builds. Put on one zero, their energies agreed within 0.13 meV per atom in nine of ten, but about one magnetic run in fifty ended in another state."}, "notes": ["A learned potential took the relaxation's first steps, and DFT finished it. No distortion of lower symmetry was looked for, except any that an order of spins or orbitals brings, so the crystal may be unstable against one.", "The hull is built from a list of measured and predicted phases of these elements, in the same method. Most of those were relaxed by a learned potential and then loosely by DFT, which in a few left the potential's cell as it was.", "The states at the Fermi level are averaged over about 0.1 eV.", "A label such as Ba1 counts that element's sites, in the structure's order.", "The formation energy is relative to bcc Ba, tetragonal In and diamond Ge.", "Our list of phases has no other structure of this formula, so none was compared."], "values": {"formation_energy_eV_per_atom": -0.588, "energy_above_hull_meV_per_atom": 52, "cohesive_energy_eV_per_atom": 3.52, "band_gap_eV": 0.0, "states_at_fermi_level_per_eV_per_atom": 0.44, "unenhanced_sommerfeld_coefficient_mJ_per_K2_per_mol_of_atoms": 1.03, "density_g_per_cm3": 5.65, "volume_Å3_per_atom": 30.44, "magnetic_order": "none", "dimensions_of_bonding": 3, "is_polar": false, "nearest_neighbours_Å": {"Ge–Ge": 2.53, "In–Ge": 2.72, "Ba–Ge": 3.33}, "neighbours": {"Ba1": "8 Ge (6 at 3.48 and 2 at 3.88 Å) and 4 In at 3.92 Å", "Ba2": "8 Ge (3 at 3.33 to 3.40 and 5 at 3.92 to 4.01 Å) and 4 In (1 at 3.48, 2 at 3.51 and 1 at 3.84 Å)", "In": "3 Ge (2 at 2.72 and 1 at 2.73 Å) and 6 Ba at 3.48 to 3.92 Å", "Ge1": "1 Ge at 2.53 Å, 2 In at 2.72 Å and 6 Ba (3 at 3.40 to 3.48 and 3 at 3.92 to 4.01 Å)", "Ge2": "2 Ge at 2.63 Å, 1 In at 2.73 Å and 6 Ba at 3.33 to 3.97 Å"}, "lowest_mixture_of_other_formulas": [{"formula": "BaGe2", "space_group": "Pnma", "share_of_atoms": 0.667, "formation_energy_eV_per_atom": -0.631, "structure_is_from": "the Materials Project"}, {"formula": "BaIn2", "space_group": "Imma", "share_of_atoms": 0.333, "formation_energy_eV_per_atom": -0.655, "structure_is_from": "the Materials Project"}], "energy_above_that_mixture_meV_per_atom": 52}, "structure": {"cell": {"a": 12.987, "b": 4.533, "c": 9.317, "beta": 92.32}, "sites": [["Ba", "2a", 0, 0, 0], ["Ba", "4i", 0.3372, 0, 0.3296], ["In", "4i", 0.3688, 0, 0.7027], ["Ge", "4i", 0.0314, 0, 0.373], ["Ge", "4i", 0.2972, 0, 0.9741]], "relaxed_in": "r²SCAN", "before_relaxation": {"source": "a calculated one from the Alexandria database", "space_group": "C2/m", "cell": {"a": 13.106, "b": 4.55, "c": 9.404, "beta": 92.96}, "sites": [["Ba", "2a", 0, 0, 0], ["Ba", "4i", 0.3376, 0, 0.331], ["In", "4i", 0.3678, 0, 0.7018], ["Ge", "4i", 0.0298, 0, 0.372], ["Ge", "4i", 0.2997, 0, 0.9764]]}}, "notes_on_the_results": {"notes": ["No moments survive from a start with parallel spins."]}, "run_times": {"relaxation_and_ground_state": ["The learned potential PET-MAD, first guess at the structure, which DFT may not use (9 atoms): 16 s on 4 vCPUs (AMD EPYC).", "r²SCAN single point, 2 runs (9 atoms): 16 s (120 k-points, light settings) and 27 s (30 k-points, spin-polarised) on 4 vCPUs (Intel Xeon).", "r²SCAN single point, 2 runs (9 atoms): 7 s (120 k-points, spin-polarised, light settings) and 12 s (384 k-points) on 16 vCPUs (AMD EPYC).", "r²SCAN relaxation (9 atoms, 144 k-points, 7 steps): 35 s on 16 vCPUs (Intel Xeon).", "r²SCAN single point with band energies (9 atoms, 162 k-points, bands at 236 k-points): 16 s on 16 vCPUs (AMD EPYC).", "Together these used 23 vCPU-minutes."]}}